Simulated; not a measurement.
{"formula": "CdZnTe2", "space_group": "I-42d", "property": "Seebeck coefficient against doping and temperature", "of": {"carriers": "holes"}, "method": {"name": "Boltzmann equation at a constant relaxation time, on HSE06's bands with spin–orbit coupling, as our own script fitted them to its levels and r²SCAN's", "program": "Our DFT code and BoltzTraP2 26.3.1"}, "notes": ["BoltzTraP2 interpolated the bands from 111 k-points that symmetry leaves distinct, and misses further points near the edges by about 1 meV.", "Each mass is that of one parabolic band with as many holes and the same conductivity or Seebeck coefficient.", "The values without an axis are for grains of all orientations side by side.", "While one sign of carrier conducts, the coefficient depends on how the relaxation time changes with energy, and not on its length. The second set of values has scattering in proportion to the density of states, which in doped crystals missed measurements by more, nearly always falling short, and sometimes had the wrong sign.", "The highest power factor is sought among the dopings of 10¹⁷ to 10²¹ per cm³ that give the coefficient the carriers' own sign, and leave the Fermi level within 0.5 eV of the gap.", "Doping only moves the Fermi level in the static crystal's bands, which is crude at 10²¹ per cm³. Phonon drag and polarons are left out, and whether the crystal can be so doped or so heated isn't calculated.", "The remaining notes are on the crystal's structure and ground state.", "Only estimates put some other structures of this formula higher, so one may still be lower. They rest partly on a stored DFT result in VASP's r²SCAN+rVV10, shifted by a fit to the scale of our DFT code's r²SCAN+rVV10, and partly on a structure that a learned potential relaxed, and DFT didn't.", "The gap in r²SCAN+rVV10 is typically 20 to 30% too narrow, by our tests.", "With spin–orbit coupling a gap in r²SCAN+rVV10 is usually too narrow, so it needn't be nearer the real one than the gap without."], "caution": "Some of these results are doubtful; see the notes after them.", "values": {"net_doping_per_cm3": [1e+18, 1e+19, 1e+20, 1e+21], "seebeck_coefficient_microvolt_per_K": {"300 K": [457, 264, 102, 28], "600 K": [553, 356, 173, 58], "900 K": [611, 414, 224, 85]}, "seebeck_coefficient_with_scattering_by_density_of_states_microvolt_per_K": {"300 K": [386, 204, 65, 5], "600 K": [491, 296, 121, 17], "900 K": [546, 350, 164, 33]}, "seebeck_coefficient_by_axis_microvolt_per_K": {"a": {"300 K": [458, 265, 102, 28], "600 K": [553, 356, 173, 57], "900 K": [611, 413, 224, 84]}, "c": {"300 K": [454, 262, 102, 28], "600 K": [552, 356, 173, 59], "900 K": [612, 414, 225, 89]}}, "conductivity_over_relaxation_time_1e18_per_ohm_m_s": {"300 K": [0.056, 0.56, 5.4, 41], "600 K": [0.053, 0.53, 5.1, 41], "900 K": [0.05, 0.5, 4.8, 40]}, "conductivity_over_relaxation_time_by_axis_1e18_per_ohm_m_s": {"a": {"300 K": [0.056, 0.56, 5.3, 41], "600 K": [0.053, 0.53, 5.1, 40], "900 K": [0.05, 0.5, 4.8, 39]}, "c": {"300 K": [0.057, 0.57, 5.4, 41], "600 K": [0.053, 0.53, 5.1, 41], "900 K": [0.05, 0.5, 4.9, 40]}}, "undoped_seebeck_coefficient_microvolt_per_K": {"900 K": -558}, "undoped_seebeck_coefficient_with_scattering_by_density_of_states_microvolt_per_K": {"900 K": -894}, "undoped_seebeck_coefficient_by_axis_microvolt_per_K": {"a": {"900 K": -560}, "c": {"900 K": -553}}, "undoped_conductivity_over_relaxation_time_1e18_per_ohm_m_s": {"900 K": 0.00018}, "undoped_conductivity_over_relaxation_time_by_axis_1e18_per_ohm_m_s": {"a": {"900 K": 0.00018}, "c": {"900 K": 0.00018}}, "undoped_carriers_of_each_sign_per_cm3": {"900 K": 690000000000000.0}, "fermi_level_below_the_valence_band_top_eV": {"300 K": [-0.06, 0.0, 0.1, 0.4], "600 K": [-0.19, -0.07, 0.08, 0.39], "900 K": [-0.35, -0.17, 0.03, 0.37]}, "conductivity_mass_in_electron_masses": {"300 K": [0.5, 0.5, 0.53, 0.69], "600 K": [0.53, 0.53, 0.55, 0.69], "900 K": [0.57, 0.57, 0.58, 0.71]}, "seebeck_mass_in_electron_masses": {"300 K": [0.75, 0.76, 0.79, 0.93], "600 K": [0.79, 0.8, 0.81, 0.98], "900 K": [0.83, 0.83, 0.85, 1.0]}, "highest_power_factor_over_relaxation_time_1e10_W_per_m_K2_s": {"300 K": 5.7, "600 K": 16, "900 K": 30}, "doping_at_that_power_factor_per_cm3": {"300 K": 6e+19, "600 K": 2e+20, "900 K": 4e+20}, "seebeck_coefficient_at_that_power_factor_microvolt_per_K": {"300 K": 129, "600 K": 130, "900 K": 125}, "gap_of_these_bands_eV": 1.61}, "structure": {"cell": {"a": 6.321, "c": 12.476}, "sites": [["Cd", "4a", 0, 0, 0], ["Zn", "4b", 0, 0, 0.5], ["Te", "8d", 0.2745, 0.25, 0.125]], "relaxed_in": "r²SCAN+rVV10", "starting_structure": "a calculated one from the Materials Project"}, "ground_state": {"method": "r²SCAN+rVV10", "program": "our DFT code", "energy_above_hull_meV_per_atom": 4, "magnetic_order": "none"}, "notes_on_the_results": {"notes": ["The bands are r²SCAN's, corrected by a fit to HSE06's own levels at 35 k-points. Near the edges the fit misses a point that is left out of it by about 1 meV, on average.", "The bands have a gap of 1.61 eV, against a gap of 1.23 eV in r²SCAN with spin–orbit coupling.", "Within 0.3 eV of their top, the valence bands have maxima at Γ (one valley) and at Γ (one valley, 0.02 eV lower).", "The undoped values hang on the gap, and the coefficient above all on the assumption that electrons and holes have the same relaxation time. At 900 K they hold only for a perfect crystal, since a real one's defects can outnumber so few carriers. At 900 K the coefficient can be tens of μV/K off, since the sums count no state over 18 kT from the Fermi level. At 300 and 600 K the gap is too wide for the sums to give them."], "on_the_method": {"known_error": "In our only tests with gaps over 1 eV in r²SCAN, on three oxides and TiCoSb, whose gaps reach 2.2 eV, it fell short of all 14 measured coefficients, typically by a third."}}, "run_times": {"this_property": ["Our DFT code, r²SCAN single point, 2 runs (8 atoms): 7 s (36 k-points) and 10 s (147 k-points) on 4 vCPUs (AMD EPYC).", "Our DFT code, r²SCAN single point with band energies, 2 runs (8 atoms, 36 k-points): 8 s (bands at 3 k-points) and 14 s (bands at 39 k-points) on 4 vCPUs (AMD EPYC).", "Our DFT code, r²SCAN+SOC single point with band energies, 4 runs (8 atoms, 36 k-points): from 16 s (bands at 17 k-points) to 27 s (bands at 42 k-points) on 16 vCPUs (AMD EPYC), summing to 86 s.", "Our DFT code, r²SCAN+SOC single point with band energies (8 atoms, 36 k-points, bands at 5 k-points): 23 s on 4 vCPUs (AMD EPYC).", "Gaussian-process model of a hybrid's correction to the bands, 3 runs: 1 to 2 s each on 4 vCPUs (AMD EPYC), summing to 4 s.", "Our DFT code, HSE06+SOC single point with band energies, 2 runs (8 atoms, 16 k-points, light settings): 3.8 min (bands at 12 k-points) and 4.4 min (bands at 18 k-points) on 16 vCPUs (AMD EPYC).", "BoltzTraP2, band interpolation and Boltzmann transport (8 atoms, 10 bands, 111 irreducible k-points): 10 s on 4 vCPUs (AMD EPYC).", "BoltzTraP2, band interpolation and search for valleys (8 atoms, 10 bands, 111 irreducible k-points): 11 s on 4 vCPUs (AMD EPYC).", "Together these used 2.7 vCPU-hours."]}}